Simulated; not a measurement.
{"formula": "Ag2CdSiTe3S", "space_group": "Cm", "property": "Seebeck coefficient against doping and temperature", "of": {"carriers": "electrons"}, "method": {"name": "Boltzmann equation at a constant relaxation time, on r²SCAN's bands with spin–orbit coupling and without rVV10", "program": "The DFT code and BoltzTraP2 26.3.1", "known_error": "In our tests on 18 doped crystals with gaps under 1 eV in r²SCAN, it missed 76 measured coefficients by 24 μV/K in the median, and nine in ten by under 100."}, "notes": ["BoltzTraP2 interpolated the bands from 318 k-points that symmetry leaves distinct, and misses further points near the edges by about 1 meV.", "Each mass is that of one parabolic band with as many electrons and the same conductivity or Seebeck coefficient. Those are of the electrons alone, and count the undoped crystal's own among them.", "The values without an axis are for grains of all orientations side by side. In so low a symmetry the axes are the conductivity's principal ones, which are found anew at each doping and temperature.", "While one sign of carrier conducts, the coefficient depends on how the relaxation time changes with energy, and not on its length. The second set of values has scattering in proportion to the density of states, which in doped crystals missed measurements by more, nearly always falling short, and sometimes had the wrong sign.", "Doping only moves the Fermi level in the static crystal's bands, which is crude at 10²¹ per cm³. Phonon drag and polarons are left out, and whether the crystal can be so doped or so heated isn't calculated.", "The remaining notes are on the crystal's structure and ground state.", "r²SCAN+rVV10 puts Cu's and Ag's filled d levels too high, so such a compound's gap is typically 0.6 to 1.1 eV too narrow, and can close."], "caution": "Some of these results are doubtful; see the notes after them.", "values": {"net_doping_per_cm3": [1e+18, 1e+19, 1e+20, 1e+21], "seebeck_coefficient_microvolt_per_K": {"300 K": [-245, -92, -48, null], "600 K": [-352, -180, -95, null], "900 K": [-376, -260, -141, null]}, "seebeck_coefficient_with_scattering_by_density_of_states_microvolt_per_K": {"300 K": [-194, -45, -4, null], "600 K": [-275, -95, -1, null], "900 K": [-318, -146, -16, null]}, "seebeck_coefficient_by_axis_microvolt_per_K": {"best conducting": {"300 K": [-245, -91, -56, null], "600 K": [-353, -183, -107, null], "900 K": [-344, -270, -156, null]}, "second": {"300 K": [-246, -91, -42, null], "600 K": [-348, -174, -87, null], "900 K": [-395, -251, -136, null]}, "third": {"300 K": [-244, -94, -44, null], "600 K": [-355, -184, -86, null], "900 K": [-397, -256, -126, null]}}, "conductivity_over_relaxation_time_1e18_per_ohm_m_s": {"300 K": [0.18, 1.6, 10, null], "600 K": [0.16, 1.4, 9.8, null], "900 K": [0.16, 1.2, 9.0, null]}, "conductivity_over_relaxation_time_by_axis_1e18_per_ohm_m_s": {"best conducting": {"300 K": [0.2, 1.8, 12, null], "600 K": [0.17, 1.6, 12, null], "900 K": [0.18, 1.4, 11, null]}, "second": {"300 K": [0.19, 1.7, 9.8, null], "600 K": [0.17, 1.5, 9.3, null], "900 K": [0.16, 1.2, 8.5, null]}, "third": {"300 K": [0.15, 1.4, 8.8, null], "600 K": [0.14, 1.3, 8.3, null], "900 K": [0.14, 1.1, 7.4, null]}}, "undoped_seebeck_coefficient_microvolt_per_K": {"600 K": -338, "900 K": -236}, "undoped_seebeck_coefficient_with_scattering_by_density_of_states_microvolt_per_K": {"600 K": -580, "900 K": -382}, "undoped_seebeck_coefficient_by_axis_microvolt_per_K": {"best conducting": {"600 K": -130, "900 K": -80}, "second": {"600 K": -486, "900 K": -357}, "third": {"600 K": -498, "900 K": -360}}, "undoped_conductivity_over_relaxation_time_1e18_per_ohm_m_s": {"600 K": 0.0042, "900 K": 0.079}, "undoped_conductivity_over_relaxation_time_by_axis_1e18_per_ohm_m_s": {"best conducting": {"600 K": 0.0054, "900 K": 0.1}, "second": {"600 K": 0.004, "900 K": 0.071}, "third": {"600 K": 0.0033, "900 K": 0.061}}, "undoped_carriers_of_each_sign_per_cm3": {"600 K": 2.1e+16, "900 K": 4.7e+17}, "fermi_level_above_the_conduction_band_bottom_eV": {"300 K": [0.0, 0.1, 0.32, null], "600 K": [-0.08, 0.07, 0.3, null], "900 K": [-0.17, 0.01, 0.26, null]}, "conductivity_mass_in_electron_masses": {"300 K": [0.16, 0.17, 0.27, null], "600 K": [0.18, 0.2, 0.29, null], "900 K": [0.22, 0.23, 0.31, null]}, "seebeck_mass_in_electron_masses": {"300 K": [0.14, 0.15, 0.35, null], "600 K": [0.17, 0.19, 0.36, null], "900 K": [0.22, 0.25, 0.4, null]}, "highest_power_factor_over_relaxation_time_1e10_W_per_m_K2_s": {"300 K": 3.4, "600 K": 13, "900 K": 26}, "doping_at_that_power_factor_per_cm3": {"300 K": 4e+20, "600 K": 4e+20, "900 K": 5e+20}, "seebeck_coefficient_at_that_power_factor_microvolt_per_K": {"300 K": -36, "600 K": -67, "900 K": -94}, "with_a_coefficient_of_at_least_100_microvolt_per_K": {"highest_power_factor_over_relaxation_time_1e10_W_per_m_K2_s": {"300 K": 1.4, "600 K": 8.3, "900 K": 25}, "doping_at_that_power_factor_per_cm3": {"300 K": 5e+18, "600 K": 8e+19, "900 K": 4e+20}, "seebeck_coefficient_at_that_power_factor_microvolt_per_K": {"300 K": -133, "600 K": -101, "900 K": -101}}, "gap_of_these_bands_eV": 0.69}, "structure": {"cell": {"a": 8.512, "b": 8.705, "c": 7.389, "beta": 124}, "sites": [["Ag", "4b", 0, 0.221, 0], ["Cd", "2a", 0.5042, 0, 0.465], ["Si", "2a", 0.0198, 0, 0.4628], ["Te", "2a", 0.6597, 0, 0.2077], ["Te", "4b", 0.1175, 0.2275, 0.7153], ["S", "2a", 0.1288, 0, 0.2621]], "relaxed_in": "r²SCAN+rVV10", "starting_structure": "a calculated one from the Open Quantum Materials Database"}, "ground_state": {"method": "r²SCAN+rVV10", "program": "dft", "energy_above_hull_meV_per_atom": 63, "magnetic_order": "none"}, "notes_on_the_results": {"notes": ["The undoped crystal's own electrons and holes change the coefficient by 10 μV/K or more up to 10¹⁸ per cm³ at 900 K, and the second set's often at heavier doping and lower temperature too. Those values hang on the gap, and on giving electrons and holes the same relaxation time. r²SCAN usually makes a gap too narrow. HSE06 gives these bands a gap of 1.13 eV.", "The bands have a gap of 0.69 eV, against a gap of 0.75 eV without spin–orbit coupling.", "Within 0.3 eV of their bottom, the conduction bands have minima at Γ (one valley) and at the zone-boundary point k = (1, 0, −0.5) (one valley, 0.21 eV higher). Here k is in the reciprocal axes of the conventional cell. Valleys with a barrier of under 15 meV between them count as one.", "The undoped values hang on the gap, and the coefficient above all on the assumption that electrons and holes have the same relaxation time. At 600 K they hold only for a perfect crystal, since a real one's defects can outnumber so few carriers. At 300 K the gap is too wide for the sums to give them.", "A null Seebeck coefficient at one doping is where the Fermi level would lie over 0.5 eV beyond the gap, which wasn't calculated.", "The highest power factor is sought among the dopings of 10¹⁷ to 10²¹ per cm³ that give the coefficient the carriers' own sign, and leave the Fermi level within 0.5 eV of the gap. At 300, 600 and 900 K it is still rising at one of those limits. At 300, 600 and 900 K its coefficient is under 100 μV/K in size, so the carriers' own conduction of heat would leave a poor thermoelectric."]}, "run_times": {"this_property": ["r²SCAN single point, 2 runs (8 atoms): 10 s (45 k-points) and 25 s (180 k-points) on 4 vCPUs (AMD EPYC).", "r²SCAN single point with band energies (8 atoms, 100 k-points, bands at 178 k-points): 18 s on 16 vCPUs (AMD EPYC).", "r²SCAN single point with band energies (8 atoms, 100 k-points, bands at 22 k-points): 17 s on 4 vCPUs (AMD EPYC).", "r²SCAN+SOC single point with band energies, 4 runs (8 atoms, 80 k-points): from 19 s (bands at 18 k-points) to 52 s (bands at 150 k-points) on 16 vCPUs (AMD EPYC), summing to 2.5 min.", "BoltzTraP2, band interpolation and Boltzmann transport (8 atoms, 10 bands, 318 irreducible k-points): 20 s on 4 vCPUs (AMD EPYC).", "BoltzTraP2, band interpolation and search for valleys (8 atoms, 10 bands, 318 irreducible k-points): 17 s on 4 vCPUs (AMD EPYC).", "Together these used 52 vCPU-minutes."]}}